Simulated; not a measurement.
{"formula": "TbCoSi", "space_group": "Pnma", "property": "orbital make-up of the electronic states", "method": {"name": "r²SCAN, with Löwdin's projections of the states", "program": "our DFT code", "known_error": "In our tests on 61 crystals, our DFT code and VASP agreed within 0.05 eV on a centre and 1 point on a share nine times in ten, but another choice of orbitals often changes a share by 10 to 60% of itself, and typically moves a centre by 0.1 eV, or by 0.3 for an early metal's d and 0.7 for a metal's p."}, "notes": ["Our DFT code projects the states on free atoms' orbitals, made orthogonal by Löwdin's method, and our own script averages over energy, so counts and shares are approximate.", "A shell's centre is the mean energy of the middle 80% of its filled states, over all its element's atoms, and its marks are the means around their 10% and 90% points. Its count includes its share of the bonds, so a formally empty shell has one too.", "Energies are from the Fermi level, and states are counted down to −12 eV, or −17 for Tb 5d and Si 3p. A shell may have gaps between its marks, so its centre is a mean and needn't be a level. Weight in a distant band can pull a mark far out, and the centre too.", "Densities of states are of both spins, and are converged to about 5%, except beside narrow peaks and in dips. Those at the Fermi level are averaged over about 0.1 eV, so beside a steep edge they take in its tail.", "The rest of the states lies in shells that aren't named, such as most elements' outer s, or in no orbital, as between the atoms. Most metals' empty p shells aren't projected on, so their neighbours' counts and shares take in part of that weight.", "The d shell of Tb is wide enough to take in part of the neighbours' states, so its weight in the filled states and at the Fermi level can be too high.", "The remaining notes are on the crystal's structure and ground state.", "A real form can lie above another if it is made at high pressure or temperature. DFT can also misrank two forms, as r²SCAN puts rutile above anatase, and hcp Co above bcc.", "Tb is calculated as trivalent, with its 4f electrons held in the core, so their moment and levels are left out. Its PAW file is pslibrary's, regenerated with an added f projector that was set by agreement with VASP.", "r²SCAN puts the magnetic metals Cr, Fe and Co too low in energy beside many of their compounds, so one that has been made can seem unstable, most of all where that element is among its competing phases.", "r²SCAN can give a metal moments that are too large, or that the real one lacks, and can choose the wrong order."], "caution": "The crystal's structure or ground state is in some doubt; see the notes after the results.", "structure": {"cell": {"a": 7, "b": 4.243, "c": 6.739}, "sites": [["Tb", "4c", 0.0252, 0.25, 0.1864], ["Co", "4c", 0.3537, 0.25, 0.9304], ["Si", "4c", 0.1911, 0.25, 0.6087]], "relaxed_in": "r²SCAN", "starting_structure": "a calculated one from the Materials Project"}, "values": {"filled_shells": {"Tb 5d": {"electrons_per_atom": 2.4, "centre_eV": -2.54, "lower_mark_eV": -7.0, "upper_mark_eV": -0.4}, "Co 3d": {"electrons_per_atom": 7.9, "centre_eV": -1.92, "lower_mark_eV": -3.4, "upper_mark_eV": -0.7}, "Si 3p": {"electrons_per_atom": 3.0, "centre_eV": -3.0, "lower_mark_eV": -4.8, "upper_mark_eV": -0.8}}, "states_at_the_fermi_level_per_eV_per_atom": 0.58, "mean_states_per_eV_per_atom_in_ranges_from_the_fermi_level": {"−1.5 to 0 eV": 1.02, "−0.3 to 0 eV": 0.53, "0 to 0.3 eV": 0.47, "0 to 1.5 eV": 0.46}, "shares_at_the_fermi_level_percent": {"Co 3d": 43, "Tb 5d": 29, "Si 3p": 19, "the rest": 9}, "states_at_the_fermi_level_per_eV_per_atom_of_its_element": {"Tb 5d": 0.5, "Co 3d": 0.76, "Si 3p": 0.33}}, "ground_state": {"method": "r²SCAN", "program": "our DFT code", "energy_above_hull_meV_per_atom": 50, "magnetic_order_without_4f_moments": "antiferromagnetic"}, "notes_on_the_results": {"notes": ["Within 1.5 eV of the Fermi level the density of states, per eV and atom and averaged over about 0.1 eV, is highest (1.77) at −1.15 eV. It stays above half of that from −2.28 to −0.58 eV, which reaches beyond those 1.5 eV. Within 1.5 eV of the Fermi level it is lowest (0.25) at +0.55 eV.", "The remaining notes are on the crystal's structure and ground state.", "The crystal lies 50 meV per atom above another structure of this formula, one from the Materials Project in space group P4/nmm."]}, "run_times": {"this_property": ["Our DFT code, r²SCAN single point with density of states (12 atoms, 270 k-points, 1,600-point k-mesh for the density of states, spin-polarised): 1.9 min on 16 vCPUs (AMD EPYC)."]}}